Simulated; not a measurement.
{"formula": "NpP2S6", "space_group": "P4_2/m", "property": "Mössbauer parameters", "of": {"nucleus": "237Np"}, "method": {"name": "r²SCAN+rVV10", "program": "dft", "known_error": "In our tests its isomer shifts missed 6 measured ones by 6 mm/s on average, of a range of 92."}, "notes": ["The parameters are for atoms at rest. They are calculated with harder PAW data than usual. Velocities are for the γ ray of 59.54 keV. The coupling is eQVzz, for the ground level's tabulated quadrupole moment Q of +3886 mb (Stone, IAEA, INDC(NDS)-0833, 2021).", "The isomer shift is against NpAl₂, from the density at the nucleus by a straight line that is fitted to the measured shifts of 6 sites. So few sites, of which only one is in a metal, make the known error itself unsure. The one of Np(VI) was missed by 16 mm/s when it was left out of the fit. We haven't compared this nucleus's calculated couplings with measured ones.", "Spin–orbit coupling is left out, which can move the gradients at and beside Np. In our tests it moved some heavy elements' by next to nothing, and Bi's in Bi₂Se₃ by over half.", "The gradients are those of the magnetic state, whose order, uneven filling of the orbitals or slight distortion can give a site a gradient or an asymmetry that the structure's symmetry forbids.", "The remaining notes are on the crystal's structure and ground state.", "A partly filled 5f shell has several states in r²SCAN, and a calculation can end in one that is up to 0.1 eV per atom above the lowest, with another gap and another ranking of the magnetic orders.", "The ground state's moments on neptunium are the spins alone, without the orbital moments that spin–orbit coupling brings. The real moments on neptunium, and their order, may be quite different, or they may vanish.", "r²SCAN puts the filled 5f levels of neptunium too high and the empty ones too low, so the real gap may be much wider than r²SCAN's.", "r²SCAN+rVV10 can choose the wrong magnetic order, or give one to a crystal that really has none."], "caution": "The crystal's structure or ground state is in some doubt; see the notes after the results.", "structure": {"cell": {"a": 6.828, "c": 9.735}, "sites": [["Np", "2e", 0, 0, 0.25], ["P", "4j", 0.0606, 0.3472, 0], ["S", "4j", 0.1812, 0.8282, 0], ["S", "8k", 0.2188, 0.3184, 0.1731]], "relaxed_in": "r²SCAN+rVV10", "starting_structure": "a guess, made by putting other elements into another crystal's structure, and relaxing or resizing it with learned potentials"}, "values": {"sites": {"Np": {"isomer_shift_mm_per_s": 1, "quadrupole_coupling_mm_per_s": null}}}, "ground_state": {"method": "r²SCAN+rVV10", "program": "dft", "energy_above_hull_meV_per_atom": 10, "magnetic_order": "antiferromagnetic"}, "notes_on_the_results": {"notes": ["At Np the calculation gives a quadrupole coupling eQVzz of +24.85 mm/s, from Vzz = +12.7 along c and η = 0.51, with Vzz in 10²¹ V/m².", "No quadrupole coupling is given as a value, since the f shell may be partly filled, and this calculation can't be relied on for which of its orbitals are filled.", "No hyperfine field is given, since at Np it usually comes mostly from the 5f electrons' orbital moment, which needs spin–orbit coupling.", "The remaining notes are on the crystal's structure and ground state.", "In its magnetic order, a distortion strains the crystal by up to 2.3% and shifts atoms by up to 0.07 Å, which is averaged out in the structure that is given."]}, "run_times": {"this_property": ["r²SCAN+rVV10 single point with electric field gradients (36 atoms, 64 k-points, spin-polarised, 800 eV cutoff): 20 min on 16 vCPUs (Intel Xeon)."]}}